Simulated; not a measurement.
{"formula": "CdAl2Se4", "space_group": "I-4", "property": "orbital make-up of the electronic states", "method": {"name": "r²SCAN+rVV10, with Löwdin's projections of the states", "program": "our DFT code", "known_error": "In our tests on 61 crystals, our DFT code and VASP agreed within 0.05 eV on a centre and 1 point on a share nine times in ten, but another choice of orbitals often changes a share by 10 to 60% of itself, and typically moves a centre by 0.1 eV, or by 0.3 for an early metal's d and 0.7 for a metal's p."}, "notes": ["Our DFT code projects the states on free atoms' orbitals, made orthogonal by Löwdin's method, and our own script averages over energy, so counts and shares are approximate.", "A shell's centre is the mean energy of the middle 80% of its filled states, over all its element's atoms, and its marks are the means around their 10% and 90% points. Its count includes its share of the bonds, so a formally empty shell has one too.", "In our tests against measurement (in arXiv:1505.05245 and arXiv:2007.11150), r²SCAN put the d states of Zn and Cd 1.6 to 3.2 eV too high.", "Energies are from the valence-band top, and states are counted down to −17 eV. A shell may have gaps between its marks, so its centre is a mean and needn't be a level. Weight in a distant band can pull a mark far out, and the centre too.", "The shares of the highest filled and the lowest empty state are means over any states that are degenerate with them. Those within 0.3 eV can differ, since a flatter band nearby can outweigh that state.", "These states are calculated without spin–orbit coupling, which would split Se 4p.", "The remaining notes are on the crystal's structure and ground state.", "The gap in r²SCAN+rVV10 is typically 20 to 30% too narrow, by our tests."], "caution": "Some of these results are doubtful; see the notes after them.", "structure": {"cell": {"a": 5.774, "c": 10.72}, "sites": [["Cd", "2a", 0, 0, 0], ["Al", "2b", 0, 0, 0.5], ["Al", "2c", 0, 0.5, 0.25], ["Se", "8g", 0.2343, 0.228, 0.3623]], "relaxed_in": "r²SCAN+rVV10", "starting_structure": "a measured one from the Crystallography Open Database"}, "values": {"filled_shells": {"Cd 4d": {"electrons_per_atom": 10.0, "centre_eV": -7.58, "lower_mark_eV": -7.7, "upper_mark_eV": -7.4}, "Al 3p": {"electrons_per_atom": 1.7, "centre_eV": null, "lower_mark_eV": null, "upper_mark_eV": -1.2}, "Se 4p": {"electrons_per_atom": 4.7, "centre_eV": -1.87, "lower_mark_eV": -4.5, "upper_mark_eV": -0.3}}, "shares_within_0.3_eV_of_the_valence_band_top_percent": {"Se 4p": 93, "Al 3p": 2, "Cd 4d": 1, "the rest": 4}, "shares_within_0.3_eV_of_the_conduction_band_bottom_percent": {"Se 4p": 18, "Al 3p": 3, "the rest": 79}, "shares_of_the_highest_filled_state_percent": {"Se 4p": 94, "Cd 4d": 1, "Al 3p": 1, "the rest": 3}, "shares_of_the_lowest_empty_state_percent": {"Se 4p": 16, "the rest": 84}}, "ground_state": {"method": "r²SCAN+rVV10", "program": "our DFT code", "energy_above_hull_meV_per_atom": 0, "magnetic_order": "none"}, "notes_on_the_results": {"notes": ["Part of Al 3p lies far down, among the s bands, which pull its lower mark down to −12.3 eV, and can pull its centre too, which comes out at −5.37 eV, so neither is given as a value.", "The rest of the states lies in shells that aren't named, such as most elements' outer s, or in no orbital, as between the atoms. At the conduction-band bottom it is so large that the named shells are a poor description. Most metals' empty p shells aren't projected on, so their neighbours' counts and shares take in part of that weight.", "The remaining notes are on the crystal's structure and ground state.", "Learned potentials relaxed some other structures of this formula and put them higher, and DFT didn't calculate them, so one may still be lower."]}, "run_times": {"this_property": ["Our DFT code, r²SCAN+rVV10 single point with density of states (7 atoms, 5×5×5 k-mesh, 11×11×11 k-mesh for the density of states): 21 s on 16 vCPUs (AMD EPYC)."]}}